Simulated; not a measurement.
{"formula": "Sr2CoScO6", "space_group": "C2/m", "property": "plasma frequency and Fermi velocity", "method": {"name": "r²SCAN+U (U = 2.3 eV on Co)", "program": "The DFT code and BoltzTraP2 26.3.1", "known_error": "In our tests on 28 metals, its plasma frequencies missed the measured ones by 13% in the median and were mostly too high, most of all in the magnets Fe and FeSn, at 1.7 and 2.6 times the measured."}, "notes": ["BoltzTraP2 interpolated the bands from 614 irreducible k-points. The sums over the Fermi surface are at 300 K, without spin–orbit coupling. The plasma frequency is Drude's, unscreened. All electrons are taken to have one mean free path λ, which isn't calculated. Correlations that make electrons heavier are left out.", "These figures depend on the U, and this method can leave a real Mott insulator metallic.", "These are the figures of the magnetic order that is given, and can change much with that order.", "The remaining notes are on the crystal's structure and ground state.", "r²SCAN+U can choose the wrong magnetic order, or give one to a crystal that really has none.", "With a U, an order of the d orbitals can distort a crystal far more than it really does."], "caution": "Some of these results are doubtful; see the notes after them.", "structure": {"cell": {"a": 9.575, "b": 5.515, "c": 9.579, "beta": 109.6}, "sites": [["Sr", "4i", 0.1255, 0, 0.3728], ["Sr", "4i", 0.3752, 0, 0.1231], ["Co", "2a", 0, 0, 0], ["Co", "2d", 0, 0.5, 0.5], ["Sc", "4i", 0.2511, 0, 0.7528], ["O", "4i", 0.1172, 0, 0.8795], ["O", "4i", 0.3792, 0, 0.6169], ["O", "8j", 0.1168, 0.2652, 0.618], ["O", "8j", 0.1197, 0.2381, 0.1192]], "relaxed_in": "r²SCAN+U (U = 2.3 eV on Co)", "starting_structure": "a calculated one from the Alexandria database"}, "values": {"plasma_frequency_eV": 1.39, "rms_fermi_velocity_1e5_m_per_s": 1.84, "resistivity_times_mean_free_path_1e-16_ohm_m2": 50.6, "lowest_plasma_frequency_eV": 1.25, "highest_plasma_frequency_eV": 1.46, "resistivity_times_mean_free_path_along_best_axis_1e-16_ohm_m2": 46.6, "resistivity_times_mean_free_path_along_worst_axis_1e-16_ohm_m2": 59.7, "spin_polarisation_of_current_percent": -100}, "ground_state": {"method": "r²SCAN+U", "program": "dft", "energy_above_hull_meV_per_atom": 46, "magnetic_order": "ferromagnetic", "kind_of_order_is_decided_in_this_method": false}, "notes_on_the_results": {"notes": ["The plasma frequency is 1.46 eV along b, 1.44 at 4° from a and 1.25 at 4° from the normal to the ab plane, with a root mean square of 1.39.", "The resistivity times λ is 46.6 × 10⁻¹⁶ Ω m² along b, 47.4 at 3° from a and 59.7 at 3° from the normal to the ab plane, with a harmonic mean of 50.6.", "The mean plasma frequency is 0.03 eV for the majority spin and 1.39 eV for the minority spin, which add in squares. In these sums the two spins have 0.00 and 0.26 states per eV and atom. With one relaxation time, the current's spin polarisation is 100%, in favour of the minority spin.", "In this method it has few carriers, whose number rests on a slight overlap of the bands, so these figures are only rough.", "The remaining notes are on the crystal's structure and ground state.", "The crystal's structure is within 0.1 Å of space group Fm-3m.", "The crystal's relaxation began in space group Fm-3m with 10 atoms in the primitive cell, and didn't keep that symmetry.", "The magnetic order is undecided, since an order that lay near or below parallel spins in rougher runs has no final run on this structure.", "The crystal comes out as a metal with its U, which suits insulators: a U favours moments, and an order of charges or orbitals that would open a gap can be missed."]}, "run_times": {"this_property": ["r²SCAN+U single point with band energies, 6 runs (20 atoms, 405 k-points, spin-polarised): from 43 s (bands at 82 k-points) to 1.8 min (bands at 320 k-points) on 16 vCPUs (AMD EPYC), summing to 6.9 min.", "BoltzTraP2, band interpolation and Boltzmann transport, 3 runs (20 atoms, 15 bands): from 4 s (82 irreducible k-points) to 5 s (614 irreducible k-points) on 4 vCPUs (AMD EPYC), summing to 13 s.", "Together these used 1.9 vCPU-hours."]}}